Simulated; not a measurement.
{"formula": "CaPt2InSi", "space_group": "P4/nmm", "property": "Bader charges", "method": {"name": "r²SCAN, with Bader's analysis of the density", "program": "our DFT code", "known_error": "In our tests on over 100 crystals, our DFT code's and VASP's mean charges of an element differed by 0.01 e in the median, and by about 0.3 e at most, in perchlorates, where our DFT code's match a calculation with all the electrons."}, "notes": ["Sites are numbered by element in the order of the structure's list, and are given only where an element's atoms differ by 0.05 e or more.", "A Bader charge is not an oxidation state: in a salt it's usually smaller, and in an alloy it also counts how the atoms share the space.", "Our own script averages the atoms' charges, and gives any maximum of the density on a bond between two like atoms of a non-metal or metalloid to those atoms.", "Electrons between the atoms, as in an electride, count as an atom's unless the density has a maximum there.", "The values leave out spin–orbit coupling."], "values": {"mean_charges_e": {"Ca": 1.47, "Pt": -1.52, "In": 0.4, "Si": 1.17}, "charges_of_unlike_sites_e": {"Pt1": -1.32, "Pt2": -1.72}, "mean_basin_volumes_Å3": {"Ca": 13.5, "Pt": 26.3, "In": 19.9, "Si": 11.4}}, "structure": {"origin_choice": 2, "cell": {"a": 4.282, "c": 10.632}, "sites": [["Ca", "2c", 0.25, 0.25, 0.2347], ["Pt", "2a", 0.75, 0.25, 0], ["Pt", "2c", 0.25, 0.25, 0.668], ["In", "2b", 0.75, 0.25, 0.5], ["Si", "2c", 0.25, 0.25, 0.8861]], "relaxed_in": "r²SCAN", "starting_structure": "a calculated one from the Open Quantum Materials Database"}, "ground_state": {"method": "r²SCAN", "program": "our DFT code", "energy_above_hull_meV_per_atom": 0, "magnetic_order": "none"}, "run_times": {"this_property": ["Our DFT code, r²SCAN single point with Bader charges (10 atoms, 432 k-points): 34 s on 4 vCPUs (AMD EPYC)."]}}